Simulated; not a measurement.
{"formula": "Cr5Ge3", "space_group": "I4/mcm", "property": "dilute substitutional solute", "of": {"solute": "In"}, "method": {"name": "r²SCAN supercell, relaxed in a fixed cell and corrected for its strain", "program": "dft", "known_error": "In pure non-magnetic metals, plain r²SCAN missed 22 measured heats of solution by 0.13 eV on average and up to 0.5, 32 changes of volume by 0.6 Å³ and up to 3.8, with transition metals' the worst, and 18 bindings with a vacancy by 0.07 eV and up to 0.2, and all three heats at saturation were 0.3 to 0.7 eV too high; no compound was checked; no magnet was checked in this functional."}, "notes": ["One atom of In took the place of one of Ge or Cr in an antiferromagnetic supercell of 48 atoms that repeats every 9.7 Å, and the atoms were relaxed in the fixed cell. Each of four unlike sites was calculated.", "An element's sites are numbered in the order in which the structure lists them.", "The remaining notes are on the crystal's structure and ground state.", "r²SCAN can give a metal moments that are too large, or that the real one lacks, and can choose the wrong order.", "r²SCAN's large moments on Cr made several metals' volumes over 5% too large in our tests."], "caution": "The crystal's structure or ground state is in some doubt; see the notes after the results.", "structure": {"cell": {"a": 9.737, "c": 4.964}, "sites": [["Cr", "4b", 0, 0.5, 0.25], ["Cr", "16k", 0.0761, 0.2319, 0], ["Ge", "4a", 0, 0, 0.25], ["Ge", "8h", 0.1668, 0.6668, 0]], "relaxed_in": "r²SCAN", "starting_structure": "a calculated one from the Materials Project"}, "values": {"replaces": "Ge", "site": ["Ge", "4a", 0, 0, 0.25], "heat_of_solution_from_its_element_eV": 0.65, "chemical_potential_of_the_replaced_atom_for_that_heat_from_its_element_eV": -0.03, "heat_of_solution_at_saturation_eV": 0.65, "change_of_volume_Å3_per_solute_atom": 11.0}, "ground_state": {"method": "r²SCAN", "program": "dft", "energy_above_hull_meV_per_atom": 0, "magnetic_order": "antiferromagnetic"}, "notes_on_the_results": {"notes": ["Its heat of solution on Ge1 is 0.65 eV, counted from tetragonal In (space group I4/mmm). That is for the growth of the host that favours the solute most, with a chemical potential, counted from the element at 0 K, of −0.03 eV for Ge, in equilibrium with elemental Cr. The heat would be 0.86 eV on Ge2, 1.28 eV on Cr1 and 1.29 eV on Cr2, in the growth that favours each. So those differences needn't be site preferences. The In prefers the site of Ge1 to that of Cr1 by 0.65 eV where the host is grown poorest in Ge, and the site of Ge1 to that of Cr1 by 0.60 eV where it is poorest in Cr. None of the compounds of In that were calculated would form first in that growth, so the heat at saturation is the same. The higher the heat at saturation, the less dissolves.", "With the In on Ge1, relaxing moves the nearest atoms: 2 Ge by 0.06 Å outwards; 8 Cr by 0.10 Å outwards. The In stays on the site, and as nearest neighbours has 2 Ge at 2.54 Å and 8 Cr at 2.75 to 2.81 Å. By the cell's stress and the host's bulk modulus, each atom of In would swell the crystal by 11.0 Å³, or 75% of a mean atom's volume. For the fixed cell's strain, 0.03 eV has been taken off its energy there. For a large misfit, larger cells changed the heats by up to 0.2 eV in our three tests, and may change them by more. The In has next to no moment.", "On Ge2 the In would change the volume by +10.7 Å³, and has 10 Cr at 2.67 to 2.90 Å. On Cr1 it would change the volume by +13.9 Å³, and has 10 Cr at 2.62 to 3.03 Å and 4 Ge at 2.75 Å. On Cr2 it would change the volume by +15.8 Å³, and has 6 Ge at 2.67 to 3.03 Å and 5 Cr at 2.74 to 2.97 Å.", "No site between the atoms was calculated. Each cell was relaxed again after the In had been pushed 0.3 Å off its place, so that no symmetry could hold it. That gained no more than 0.02 eV. A lower form may still have been missed. Zero-point motion and the entropy of vibrations are left out.", "The remaining notes are on the crystal's structure and ground state.", "In its magnetic order, a distortion shifts atoms by up to 0.08 Å, which is averaged out in the structure that is given."]}, "run_times": {"this_property": ["Choice of a supercell: 2 s on 16 vCPUs (AMD EPYC).", "r²SCAN single point (16 atoms, 600 k-points, spin-polarised): 3.6 min on 16 vCPUs (AMD EPYC).", "r²SCAN single point, 6 runs (spin-polarised): from 1.9 min (16 atoms, 600 k-points) to 8.4 min (48 atoms, 200 k-points) on 16 vCPUs (AMD EPYC), summing to 27 min.", "r²SCAN relaxation in a fixed cell, 12 runs (48 atoms, 3×3×3 k-mesh, spin-polarised): from 58 s (7 steps) to 2.9 min (5 steps) on 16 vCPUs (AMD EPYC), summing to 25 min.", "Together these used 15 vCPU-hours.", "Its runs, timed or not, include those on the perfect crystal, but not any shared ones behind its elements' energies and its competing phases."]}}